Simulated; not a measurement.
{"formula": "Y3CuGeS7", "space_group": "P6_3", "property": "point defect", "of": {"defect": "Y vacancy"}, "method": {"name": "r²SCAN supercell at one k-point, searched from several starting structures in PBEsol, corrected for its size, and set against HSE06's band edges", "program": "VASP 6.6.1, with our DFT code for the band edges and the permittivity, and pydefect 0.10.1 for the correction", "known_error": "This sort of defect wasn't checked systematically, but donors' levels deeper than 0.1 eV were 0.4 eV from measured ones on average, and anion vacancies' 0.6 eV, and localised holes were up to 0.8 eV too deep; formation energies were 0.5 eV off for Schottky and Frenkel pairs, nearly all in halides, and a like calculation of neutral oxygen vacancies was 0.8 eV off."}, "notes": ["Charges from +3 to −3 were calculated, in a supercell of 48 atoms whose images lie 9.8 Å apart. There, at one mean-value k-point, away from Γ, VASP relaxed 55 defect structures with PBEsol, and then, with r²SCAN, the best at each charge that the defect held. A relaxation stops, often at its first step in the second functional, once it is predicted to gain under 4 meV more in the first or 8 meV in the second, and that gain is counted. One that runs out of steps may have up to 50 meV left. The size correction (after Kumagai and Oba) uses a static permittivity of 14.6 to 16.4 by axis.", "The remaining notes are on the crystal's structure and ground state.", "r²SCAN puts Cu's and Ag's filled d levels too high, so such a compound's gap is typically 0.6 to 1.1 eV too narrow, and can close."], "caution": "Some of these results are doubtful; see the notes after them.", "values": {"host_band_gap_eV": 2.86, "stable_charges": null, "transition_levels": [{"charges": "+3/+1", "above_valence_band_eV": null, "below_conduction_band_eV": null}, {"charges": "+1/-1", "above_valence_band_eV": null, "below_conduction_band_eV": null}, {"charges": "-1/-2", "above_valence_band_eV": null, "below_conduction_band_eV": null}, {"charges": "-2/-3", "above_valence_band_eV": 1.35, "below_conduction_band_eV": 1.51, "kind": "hole localised at the defect"}], "formation_energy_with_fermi_level_at_valence_band_top_eV": {"+3": 1.89, "+1": 2.06, "-1": null, "-2": 3.96, "-3": 5.31}, "formation_energy_with_fermi_level_in_mid_gap_eV": 1.02, "growth_for_these_energies": {"favours_the_defect": "most", "chemical_potentials_from_elements_at_0_K_eV": {"Y": -6.06}, "in_equilibrium_with": ["elemental S", "solid GeS₂ from the Materials Project", "solid Cu₅Ge₂S₇ (structure by analogy)"]}, "opposite_growth": {"chemical_potentials_from_elements_at_0_K_eV": {"Y": -4.86}, "in_equilibrium_with": ["elemental Ge", "solid Y₂S₃ (structure by analogy)", "solid Cu₅Ge₂S₇ (structure by analogy)"], "adds_to_formation_energy_eV": 1.21}, "unpaired_electrons": {"+3": 0, "+1": 0, "-1": 0, "-2": 1, "-3": 0}, "capture_of_a_carrier": {"charge_before": -2, "captures": "electron", "zero_phonon_line_eV": 1.51, "relaxation_energy_eV": 0.37, "mean_phonon_energy_meV": 24, "huang_rhys_factor": 15.5, "classical_barrier_to_nonradiative_capture_eV": 0.87, "emission_peak_if_radiative_eV": 1.14, "emission_width_at_300_K_eV": 0.34}}, "structure": {"cell": {"a": 9.844, "c": 5.855}, "sites": [["Y", "6c", 0.1359, 0.3582, 0], ["Cu", "2a", 0, 0, 0.0673], ["Ge", "2b", "1/3", "2/3", 0.4185], ["S", "2b", "1/3", "2/3", 0.7929], ["S", "6c", 0.0987, 0.577, 0.2593], ["S", "6c", 0.1013, 0.2581, 0.5462]], "relaxed_in": "r²SCAN", "starting_structure": "a calculated one from the Materials Project"}, "ground_state": {"method": "r²SCAN", "program": "our DFT code", "energy_above_hull_meV_per_atom": 0, "magnetic_order": "none"}, "notes_on_the_results": {"notes": ["Aligned by the mean electrostatic potential, HSE06's valence-band top lies 0.52 eV below r²SCAN's, and its conduction-band bottom 0.19 eV above r²SCAN's, whose gap is 2.15 eV with the supercell's settings. Unless it is said below, a deep level stays put while those edges move, so its depth changes by that edge's shift.", "The level (+1/−1) isn't settled: at a charge of 0, its hole might trap itself in so polar a crystal, and no distortion that would trap it was calculated. The charge of +1 may not be stable at all, since the state at a charge of 0 may lie lower. The level (−1/−2) isn't settled, since if the localised hole comes out too deep, it comes out too near the valence band. At the level (−2/−3) the hole is localised on a single Cu (one with 3 S neighbours). Its energy is taken from the orbital that it empties, in the distorted cell with that orbital filled, since r²SCAN would spread it out, and moves with the valence-band top from r²SCAN to HSE06.", "At a charge of −3, its 8 nearest S (at first 2.74 to 3.31 Å away) move about 0.1 Å outwards, and its nearest Cu (at first 3.11 Å away) moves about 0.05 Å inwards. At a charge of −1, its 8 nearest S (at first 2.74 to 3.31 Å away) move by up to 0.3 Å outwards and 0.5 Å inwards, and its nearest Cu (at first 3.11 Å away) moves about 0.65 Å inwards. At a charge of +1, one S atom nearby moves 1.7 Å towards the site, and then has 2 S at 2.10 Å. At a charge of +3, one S atom nearby moves 1.6 Å towards the site, and then has 2 S at 2.11 Å, while one other S atom moves 1.2 Å, and 5 atoms have between them formed 3 S–S bonds of 2.11 Å. At a charge of −2 the defect has the localised hole. 57% of its orbital is on one Cu, with 26% in all on three S nearby. The Cu's 3 bonds to S, of 2.21 to 2.27 Å, change by between −0.04 and +0.02 Å.", "At a charge of −2 the defect can capture an electron from the conduction-band bottom, which frees 1.51 eV. The atoms then move, by 3.1 amu^½ Å in mass-weighted distance, and give 0.37 eV to phonons, so the emission peaks at 1.14 eV. Of that relaxation, 0.12 eV is the correction for the cell's size, mostly for the ions' polarisation beyond it. The motion and its forces are only those within the cell. By the forces that set off that motion, the phonons' mean energy is 24 meV, and so the Huang–Rhys factor is 15. That makes the band 0.22 eV wide at half its height in the cold, and 0.34 eV at 300 K. The two states' parabolas cross 0.87 eV up, which is the classical barrier to capture without light. Any error in HSE06's gap passes into these energies. Stiff modes rule the phonons' mean energy, so the Huang–Rhys factor is a lower bound. The electron is taken from its band's edge, though by this method it first traps itself in this crystal, by perhaps 0.18 eV, which would lower the zero-phonon line by as much. In our tests in GaN, this method's emission peaks were 0.15 to 0.9 eV too low.", "At a charge of −1 at least one starting structure didn't settle, or rearranged the whole cell, and is left out. At a charge of −1 or above, the vacancy's holes can bond the anions around it in many ways. So further starting structures brought those anions together, or moved one towards the empty site. The most promising new structures, if any, were also relaxed in r²SCAN, and count where it finds them clearly lower. A still lower one isn't ruled out.", "This method gives each carrier all of its band edge's move from r²SCAN to HSE06, or none of it, though a carrier may really take a part. Carriers that several atoms near the defect share are given none, which may leave the calculated state too low at a charge of 0 and −1. Carriers in a wide orbital are given all of it, which raises the calculated state by 0.5 eV at a charge of +2, and may be too much. So the energy at a charge of +2 or −1 turns on that, and isn't settled. That leaves the list of stable charges and the levels (+3/+1), (+1/−1) and (−1/−2) unsettled.", "These further numbers aren't settled. By r²SCAN's own states, at +3, +2, +1, 0, −1, −2 and −3, without the trapped one, (0/−1) lies 0.02 eV inside the valence band.", "A charge of 0 may be stable too, since there is only a bound on its energy.", "These numbers aren't settled, and are only for information. The charges that came out stable are +3, +1, −1, −2 and −3. With the Fermi level at the valence-band top, the formation energy came out at 2.20 eV at a charge of +2 and 3.21 eV at −1. Counted from the valence-band top, the runs put the level (+3/+1) at 0.09 eV, the level (+1/−1) at 0.58 eV and the level (−1/−2) at 0.75 eV.", "With the Fermi level less than 1.09 eV below the conduction-band bottom its energy is below zero, so it would form until it had pushed the Fermi level back.", "The size correction reaches 1.9 eV, so the energy at a charge of −3 is less sure. Only the nearest neighbours are listed, so longer bonds may be left out. HSE06 often makes so wide a gap too narrow, by a few tenths of an eV or, in the widest, by over 2 eV, so levels may lie further from one edge or both than is given, and one just inside the true gap may be missed. The edges' error also passes into the formation energies of charged states, and of those with a shallow or localised carrier."]}, "run_times": {"this_property": ["Our DFT code, r²SCAN single point (24 atoms, 36 k-points): 18 s on 4 vCPUs (AMD EPYC).", "Our DFT code, HSE06 single point with band energies (24 atoms, 36 k-points, bands at 3 k-points): 3.8 min on 16 vCPUs (AMD EPYC).", "Our DFT code, r²SCAN single point with band energies (24 atoms, 45 k-points, bands at 4 k-points): 28 s on 4 vCPUs (AMD EPYC).", "Our DFT code, r²SCAN DFPT Γ-point phonons, permittivity and Born charges with their ground state (24 atoms, 45 k-points, further k-points of its own for the field's response): 2.0 min on 16 vCPUs (AMD EPYC).", "pydefect, finite-size charge corrections, 70 runs: 2 to 4 s each on 4 vCPUs, summing to 2.5 min.", "Its runs, timed or not, include those on the perfect crystal, and any on an element, but not those behind its hull of competing phases."]}}